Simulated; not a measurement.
{"formula": "ZrTi2GaC", "space_group": "P4/mmm", "property": "optical response and colour of a metal", "method": {"name": "r²SCAN", "program": "dft", "known_error": "In our tests on 21 metals, its reflectance near 633 nm missed the measured one by 4 percentage points in the median, but by 19 to 28 in copper, TiN and AuAl₂, and in an earlier test by 38 in VN."}, "notes": ["The spectrum is that of independent particles, without local fields or spin–orbit coupling. The free electrons' damping isn't calculated, but taken as 0.1 eV. The transitions between bands are smeared by 0.1 eV, and their lifetimes, which would smooth peaks and dips, are left out.", "A reflectance is a flat surface's at normal incidence, and the colour is that of its mirror reflection in daylight. They and ε are means over polarisations. The film is free-standing and has that mean ε, and the sunlight is AM1.5G. The sphere is far smaller than the wavelength, and a value for a range is a mean over photon energy.", "These are the figures of the magnetic order that is given, and can change much with that order. The plasma energy and colour can be far off if the moments are false.", "The lowest plasmon is taken as the first energy at which ε₁ rises through zero with an ε₂ under 2, or under 5 if that zero is sharp. The strongest peak of energy loss can lie far higher. Over 8 eV ε₁ often grazes zero, so the plasmon can be many eV wide, and another zero could have counted. Its energy hasn't been tested against measurement."], "caution": "The crystal's structure or ground state is in some doubt; see the notes after the results.", "structure": {"cell": {"a": 4.157, "c": 4.532}, "sites": [["Zr", "1a", 0, 0, 0], ["Ti", "2e", 0, 0.5, 0.5], ["Ga", "1c", 0.5, 0.5, 0], ["C", "1b", 0, 0, 0.5]], "relaxed_in": "r²SCAN", "starting_structure": "a calculated one from the Alexandria database"}, "values": {"unscreened_plasma_energy_of_free_electrons_eV": 3.01, "polarisation_of_plasmon_and_onset": "none, as they are those of the mean ε", "lowest_plasmon_eV": 16.9, "interband_onset_eV": null, "reflectance_percent": {"450 nm": 56, "550 nm": 52, "633 nm": 47, "650 nm": 46}, "permittivity_at_633_nm": {"ε1": 17, "ε2": 17}, "interband_ε2": {"0.5 eV": 29, "0.75 eV": 21, "1 eV": 18, "1.25 eV": 16, "1.5 eV": 14, "2 eV": 18, "3 eV": 18, "5 eV": 12}, "colour_CIELAB": {"L*": 77, "a*": -3, "b*": -4, "C*": 5}, "sunlight_absorbed_by_an_opaque_piece_percent": 51, "daylight_through_a_10_nm_film_percent": 18, "width_of_hyperbolic_range_eV": 0.0, "absorption_of_a_small_sphere_in_water_um2_per_um3": {"400 to 700 nm": 9.8, "700 to 1350 nm": 4.8}, "mean_interband_ε2_from_800_to_2500_nm": 19}, "ground_state": {"method": "r²SCAN", "program": "dft", "energy_above_hull_meV_per_atom": 96, "magnetic_order": "ferromagnetic"}, "notes_on_the_results": {"notes": ["The mean ε₁ first rises through zero at 0.65 eV, but with an ε₂ of 28 that is too damped to count as a plasmon. The lowest zero that is sharp, or has little loss, is the plasmon at 16.90 eV.", "Up to 8 eV, the mean ε₂ of the transitions between bands has local peaks of 27 at 2.4 eV and 13 at 5.2 eV. It is already over 1 at 0.3 eV, the lowest energy that is looked at, so no onset is given. A clear window, in which it stays under 1 just above the plasmon, is looked for only where the plasmon lies under 5 eV.", "At 633 nm, depending on the polarisation, it reflects 46% across c and 48% along c, a contrast of 2 points.", "The absorption of a small sphere of it in water has no strong, clear peak between 0.5 and 5 eV, but rises to 39 μm² per μm³ by 5 eV. The sphere's plasmon needs ε₁ near −3.5 and a small ε₂.", "From 3.26 eV to 4.02 eV, ε₁ is negative for one polarisation and positive for another, and that is the widest of several such stretches. But to count as hyperbolic it has to be larger in size than ε₂ in both, and no such range is 0.05 eV wide. Within that stretch it comes nearest at 3.40 eV, where ε is −2.1 + 13i across c and 1.9 + 11i along c.", "The remaining notes are on the crystal's structure and ground state.", "DFT often gives a metal weak moments that the real one lacks, so this one's may not be real."]}, "run_times": {"this_property": ["r²SCAN single point with independent-particle optics (5 atoms, 1,152 k-points, 288-point k-mesh for the optics, 68 bands, k·p interpolation between the k-points, spin-polarised): 28 s on 4 vCPUs (AMD EPYC)."]}}